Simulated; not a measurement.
{"title": "The resistivity that dilute Pd adds to CuAl2", "method": "Plane-wave PAW DFT in our DFT code, at 570 eV with a Fermi–Dirac smearing of 0.1 eV. In a small cell of 96 sites, r²SCAN relaxed each defect from one or more shaken starts with no symmetry, and the lowest end was searched for lower electronic and magnetic states in each functional but LAK, which is run without spin, and only where r²SCAN finds no moment. A moment that gains under 0.01 eV is dropped. That form, and up to two within 0.2 eV of it, were then relaxed with their symmetry held in a large cell of 192 sites at the crystal's own lattice, which chose between them. The resistivity is that of a lone defect in the infinite metal, to all orders in the large cell's self-consistent potential (on 3×3×3 k-points), and is averaged over its equivalent sites and orientations. One at.% is one defect for each 100 of the crystal's atoms. PBEsol, RPBE and LAK take the same structure, scaled to their own volume of the crystal. It's the cold, dilute limit, with no phonons, clusters or Kondo effect, and with no spin–orbit coupling unless that is named.", "our tests": "In our r²SCAN tests on about ten symmetric defects in six good metals, a denser mesh or a smearing of 0.04 eV changed the resistivity by at most 2%, and a cell of half the size by at most 4% (or 5% for one very weak scatterer). On 28 impurities' places, about twice as many fresh starts of the same kinds found nothing lower by more than about 0.01 eV, but other kinds of start often did. The functionals' spread is no bound on the error. Where H, B, C, N, O, F, P, S, Cl or Ar stands for a host atom, it was also searched from farther off that site. That found a lower form or pair at about one site in five, as their records say. Other guests had that search only in a few roomy hosts. About 600 of the searched sites also had a wider search in VASP, which led to a still lower form or pair at about 4% of them, so some of the rest probably have one too.", "lab check": "This method passed its lab check on elemental metals. The main method differed from the measured residual resistivities of 67 solutes and vacancies, in 12 elemental metals, by 30% on average, where our limit for passing is 35%. The 6 vacancies were off by a factor of 1.6 on average (5 too high), and the 12 solutes in cobalt by a factor of 1.6 on average (11 too low). The worst was a magnetic solute, too low by a factor of 4.9 in r²SCAN, but within a quarter in three other functionals. The main method differed from 6 less certain values, among them Ru's only two, by a factor of 2.3 on average. We found no measurement for Rh, Ir or a compound.", "host": {"formula": "CuAl2", "structure": "θ phase", "space group": "I4/mcm (140)", "a, b and c in r²SCAN, Å": [6.001, 6.001, 4.8]}, "defects": [{"defect": "Pd on the Cu site", "the added resistivity in the dilute limit, in µΩ·cm per at.%, as a mean over directions": {"r²SCAN": 1.29, "PBEsol": 1.17, "RPBE": 1.07, "LAK": 1.31}, "the methods' range, as % of their mean": 20, "that resistivity along each axis, in r²SCAN": {"a": 1.32, "c": 1.24}, "that resistivity from the small cell, in r²SCAN": {"relaxed": 1.26, "with the host's atoms left on their sites": 0.917}, "the relaxed defect, in r²SCAN": {"nearest atoms' distances from it, Å (and those of their sites in the perfect crystal)": ["2 Cu at 2.49 (2.40)", "8 Al at 2.58 (2.56)"], "largest move of a host atom, Å": 0.09, "swelling of the crystal at a fixed number of sites, Å³, from the stress": 5.0, "Bader charge, e": -3.12, "host atoms' median Bader charges, e": {"Cu": -2.12, "Al": 1.06}}, "search": {"starts": 1}}, {"defect": "Pd on the Al site", "the added resistivity in the dilute limit, in µΩ·cm per at.%, as a mean over directions": {"r²SCAN": 7.21, "PBEsol": 6.56, "RPBE": 6.12, "LAK": 7.42}, "the methods' range, as % of their mean": 19, "that resistivity along each axis, in r²SCAN": {"a": 7.61, "c": 6.39}, "that resistivity from the small cell, in r²SCAN": {"relaxed": 7.16, "with the host's atoms left on their sites": 7.75}, "the relaxed defect, in r²SCAN": {"nearest atoms' distances from it, Å (and those of their sites in the perfect crystal)": ["1 Al at 2.52 (2.51)", "4 Cu at 2.70 (2.62)", "2 Al at 2.79 (2.96)", "4 Al at 2.95 (2.99)", "2 Al at 3.11 (3.12)"], "largest move of a host atom, Å": 0.17, "distance from the site's middle, Å": 0.19, "swelling of the crystal at a fixed number of sites, Å³, from the stress": -2.6, "Bader charge, e": -1.16, "host atoms' median Bader charges, e": {"Cu": -2.11, "Al": 1.06}}, "search": {"starts": 1}}], "where it sits": {"about": "Each place's energy over the lowest one's, in eV, with any host atom that it replaces returned to the crystal. Vibrations are left out, and this doesn't say how much dissolves. The energies depend on the host's chemical potentials, and are given at the two outer bounds, where one of its own point defects costs nothing. A compound that forms a second phase first can stop an eV or more short of either. A functional is left out if those defects lack it, or if in it they would form by themselves. A place that is lowest at both bounds is lowest at any composition, and otherwise these don't settle it.", "at the bound that is rich in Cu": {"on the Cu site": {"r²SCAN": 0.03, "PBEsol": 0.0, "RPBE": 0.0}, "on the Al site": {"r²SCAN": 0.0, "PBEsol": 0.04, "RPBE": 0.07}}, "at the bound that is rich in Al": {"on the Cu site": {"r²SCAN": 0.0, "PBEsol": 0.0, "RPBE": 0.0}, "on the Al site": {"r²SCAN": 1.3, "PBEsol": 1.37, "RPBE": 1.21}}, "halfway between those": {"on the Cu site": {"r²SCAN": 0.0, "PBEsol": 0.0, "RPBE": 0.0}, "on the Al site": {"r²SCAN": 0.64, "PBEsol": 0.71, "RPBE": 0.64}}}, "series": ["The resistivity of Pd in place of an atom in conductors for wiring", "The resistivity of foreign atoms on the Cu site of CuAl2", "The resistivity of foreign atoms on the Al site of CuAl2"], "structures, in r²SCAN": {"crystal": {"primitive vectors, Å": [[0.0, 0.0, -4.8004], [3.0007, -3.0007, -2.4002], [-3.0007, -3.0007, 2.4002]], "atoms, Å": ["Cu 0 0 -1.2001", "Cu 0 0 -3.6003", "Al 0.9557 -2.045 -2.4002", "Al -0.9557 -3.9564 -2.4002", "Al -0.9557 -2.045 0", "Al 0.9557 -3.9564 -4.8004"], "supercell, in primitive vectors": [[4, -2, 2], [2, -2, -2], [0, 2, -2]]}, "Pd on the Cu site": {"place in the crystal, Å": [0.0, 0.0, -1.2], "nearest atoms, from there": ["Pd 0 0 0", "Cu 0 0 -2.486", "Cu 0 0 2.486", "Al 0.959 -2.061 -1.226", "Al -0.959 -2.061 1.226", "Al 0.959 2.061 1.226", "Al 2.061 -0.959 1.226", "Al 2.061 0.959 -1.226", "Al -0.959 2.061 -1.226", "Al -2.061 0.959 1.226", "Al -2.061 -0.959 -1.226", "Cu -3.005 -3.005 0", "Cu 3.005 3.005 0", "Cu -3.005 3.005 0", "Cu 3.005 -3.005 0", "Al -0.959 -3.965 -1.199", "Al -3.965 0.959 -1.199", "Al 3.965 0.959 1.199", "Al 3.965 -0.959 -1.199", "Al 0.959 -3.965 1.199", "Al 0.959 3.965 -1.199", "Al -0.959 3.965 1.199", "Al -3.965 -0.959 1.199"]}, "Pd on the Al site": {"place in the crystal, Å": [0.956, -2.045, -2.4], "nearest atoms, from there": ["Pd -0.137 -0.137 0", "Cu -1.005 2.117 1.196", "Cu -1.005 2.117 -1.196", "Cu 2.117 -1.005 -1.196", "Cu 2.117 -1.005 1.196", "Al 1.016 1.016 2.263", "Al 1.016 1.016 -2.263", "Al -1.916 -1.916 0", "Al -1.893 0.022 2.361", "Al 0.022 -1.893 -2.361", "Al -1.893 0.022 -2.361", "Al 0.022 -1.893 2.361", "Al 2.992 1.063 0", "Al 1.063 2.992 0", "Al 1.09 -2.997 0", "Al -2.997 1.09 0", "Cu -0.952 2.051 -3.591", "Cu 2.051 -0.952 -3.591", "Cu -0.952 2.051 3.591", "Cu 2.051 -0.952 3.591", "Cu -0.956 -3.963 1.198", "Cu -0.956 -3.963 -1.198", "Cu -3.963 -0.956 1.198", "Cu -3.963 -0.956 -1.198", "Al 4.137 -1.927 0", "Al -1.927 4.137 0"]}}, "run_times": ["r²SCAN relaxation of the perfect crystal in our DFT code (6 atoms): 16 s on 8 vCPUs (AMD EPYC).", "r²SCAN relaxations from several starts, without symmetry, in our DFT code, 2 runs (96 atoms): 752 to 1,008 s each on 16 vCPUs (Intel Xeon 6975P-C).", "r²SCAN search for lower electronic states in our DFT code, 2 runs (96 atoms): 660 to 762 s each on 16 vCPUs (Intel Xeon, Intel Xeon 6975P-C).", "PBEsol stresses of the perfect crystal, for its volume, in our DFT code (6 atoms): 25 s on 8 vCPUs (AMD EPYC).", "PBEsol search for lower electronic states in our DFT code, 2 runs (96 atoms): 133 to 174 s each on 16 vCPUs (AMD EPYC, Intel Xeon).", "RPBE stresses of the perfect crystal, for its volume, in our DFT code (6 atoms): 25 s on 8 vCPUs (AMD EPYC).", "RPBE search for lower electronic states in our DFT code, 2 runs (96 atoms): 164 to 499 s each on 16 vCPUs (AMD EPYC, Intel Xeon).", "r²SCAN relaxation in our DFT code, 2 runs (192 atoms): 173 to 267 s each on 16 vCPUs (AMD EPYC, AMD EPYC 9755).", "r²SCAN residual resistivity in our DFT code, 6 runs (96 to 192 atoms): 130 to 555 s each on 16 vCPUs (AMD EPYC 9755, Intel Xeon, Intel Xeon 6975P-C, Intel Xeon Platinum 8488C).", "PBEsol residual resistivity in our DFT code, 2 runs (192 atoms): 143 to 263 s each on 16 vCPUs (AMD EPYC 9R45, Intel Xeon).", "RPBE residual resistivity in our DFT code, 2 runs (192 atoms): 388 to 392 s each on 16 vCPUs (Intel Xeon 6975P-C, Intel Xeon Platinum 8488C).", "LAK stresses of the perfect crystal, for its volume, in our DFT code (6 atoms): 29 s on 8 vCPUs (AMD EPYC).", "LAK residual resistivity in our DFT code, 2 runs (192 atoms): 360 to 869 s each on 16 vCPUs (Intel Xeon 6975P-C, Intel Xeon Platinum 8259CL).", "r²SCAN single point on the perfect supercell in our DFT code, 2 runs (96 to 192 atoms): 13 to 20 s each on 16 vCPUs (AMD EPYC).", "PBEsol single point on the perfect supercell in our DFT code (192 atoms): 22 s on 16 vCPUs (AMD EPYC).", "RPBE single point on the perfect supercell in our DFT code (192 atoms): 16 s on 16 vCPUs (AMD EPYC).", "r²SCAN stresses of the perfect crystal, for its volume, in our DFT code (6 atoms): 40 s on 8 vCPUs (AMD EPYC)."]}